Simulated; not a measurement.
{"formula": "YCuSi", "space_group": "P6_3/mmc", "property": "relaxed structure and formation energy", "method": {"name": "r²SCAN", "program": "our DFT code", "known_error": "On alloys and other crystals with few anions or none in our tests, it missed measured formation enthalpies by 0.05 eV per atom and volumes by 1.5% on average."}, "notes": ["A learned potential took the relaxation's first steps, and DFT finished it. No distortion of lower symmetry was looked for, except any that an order of spins or orbitals brings, so the crystal may be unstable against one.", "The hull is built from a list of measured and predicted phases of these elements, in the same method. Most of those were relaxed by a learned potential and then loosely by DFT, which in a few left the potential's cell as it was.", "In our tests the cohesive energies of 22 transition metals missed by 0.4 eV per atom on average, and a compound carries its elements' errors in proportion.", "The states at the Fermi level are averaged over about 0.1 eV.", "The formation energy is relative to hcp Y (ferromagnetic in r²SCAN, unlike the real metal; the moments lower it by about 40 meV per atom), fcc Cu and diamond Si.", "The relaxed crystal is itself among the listed phases, one from the Materials Project."], "values": {"formation_energy_eV_per_atom": -0.736, "energy_above_hull_meV_per_atom": 0, "cohesive_energy_eV_per_atom": 4.96, "band_gap_eV": 0.0, "states_at_fermi_level_per_eV_per_atom": 0.41, "unenhanced_sommerfeld_coefficient_mJ_per_K2_per_mol_of_atoms": 0.97, "density_g_per_cm3": 5.37, "volume_Å3_per_atom": 18.61, "magnetic_order": "none", "dimensions_of_bonding": 3, "is_polar": false, "nearest_neighbours_Å": {"Cu–Si": 2.37, "Y–Cu": 3.05}, "neighbours": {"Y": "6 Cu at 3.05 Å and 6 Si at 3.05 Å", "Cu": "3 Si at 2.37 Å and 6 Y at 3.05 Å", "Si": "3 Cu at 2.37 Å and 6 Y at 3.05 Å"}, "shortest_distances_of_other_pairs_Å": {"Y–Y": 3.84}, "lowest_mixture_of_other_formulas": [{"formula": "Y3Cu2Si4", "space_group": "C2/m", "share_of_atoms": 0.5, "formation_energy_eV_per_atom": -0.794, "structure_is_from": "Alexandria"}, {"formula": "Y3Cu4Si2", "space_group": "C2/m", "share_of_atoms": 0.5, "formation_energy_eV_per_atom": -0.546, "structure_is_from": "Alexandria"}], "energy_above_that_mixture_meV_per_atom": -66}, "measured": ["Measured at an unlisted temperature: a = 4.147 Å and c = 7.448 Å (Iandelli, Journal of the Less-Common Metals 90, 121, 1983; COD 1542223). The relaxed volume is 0.7% larger.", "Measured: volume 18.49 Å³/atom (diffraction)."], "structure": {"cell": {"a": 4.098, "c": 7.679}, "sites": [["Y", "2a", 0, 0, 0], ["Cu", "2c", "1/3", "2/3", 0.25], ["Si", "2d", "1/3", "2/3", 0.75]], "relaxed_in": "r²SCAN", "before_relaxation": {"source": "a measured one from the Crystallography Open Database", "space_group": "P6_3/mmc", "cell": {"a": 4.147, "c": 7.448}, "sites": [["Y", "2a", 0, 0, 0], ["Cu", "2c", "1/3", "2/3", 0.25], ["Si", "2d", "1/3", "2/3", 0.75]]}}, "notes_on_the_results": {"notes": ["An estimate puts this formula's other structure higher. It rests on a stored DFT result in ABINIT's r²SCAN, shifted by a fit to the scale of our DFT code's r²SCAN. Only the shift depends on a structure that a learned potential relaxed. The nearest is in space group P-6m2, and is estimated to lie about 25 meV per atom higher.", "No lower state came from starting with parallel spins."]}, "run_times": {"relaxation_and_ground_state": ["Our DFT code, r²SCAN single point, 5 runs (6 atoms): from 3 s (405 k-points, light settings) to 11 s (405 k-points, spin-polarised, light settings) on 4 vCPUs (AMD EPYC), summing to 38 s.", "Our DFT code, r²SCAN relaxation (6 atoms, 405 k-points, 6 steps): 20 s on 4 vCPUs (AMD EPYC).", "Our DFT code, r²SCAN single point with band energies (6 atoms, 500 k-points, bands at 168 k-points): 9 s on 4 vCPUs (AMD EPYC).", "Together these used 4.5 vCPU-minutes."]}}